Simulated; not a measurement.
{"formula": "SrTiRh", "space_group": "P4/nmm", "property": "orbital make-up of the electronic states", "method": {"name": "r²SCAN, with Löwdin's projections of the states", "program": "our DFT code", "known_error": "In our tests on 61 crystals, our DFT code and VASP agreed within 0.05 eV on a centre and 1 point on a share nine times in ten, but another choice of orbitals often changes a share by 10 to 60% of itself, and typically moves a centre by 0.1 eV, or by 0.3 for an early metal's d and 0.7 for a metal's p."}, "notes": ["Our DFT code projects the states on free atoms' orbitals, made orthogonal by Löwdin's method, and our own script averages over energy, so counts and shares are approximate.", "A shell's centre is the mean energy of the middle 80% of its filled states, over all its element's atoms, and its marks are the means around their 10% and 90% points. Its count includes its share of the bonds, so a formally empty shell has one too.", "Energies are from the Fermi level, and states are counted down to −12 eV, or −17 for Ti 3d. A shell may have gaps between its marks, so its centre is a mean and needn't be a level. Weight in a distant band can pull a mark far out, and the centre too.", "Densities of states are of both spins, and are converged to about 5%, except beside narrow peaks and in dips. Those at the Fermi level are averaged over about 0.1 eV, so beside a steep edge they take in its tail.", "The rest of the states lies in shells that aren't named, such as most elements' outer s, or in no orbital, as between the atoms. Most metals' empty p shells aren't projected on, so their neighbours' counts and shares take in part of that weight.", "The empty d shell of Sr is projected on for the shares, and not for the counts.", "The d shell of Sr is wide enough to take in part of the neighbours' states, so its weight at the Fermi level can be too high."], "structure": {"origin_choice": 2, "cell": {"a": 4.265, "c": 8.713}, "sites": [["Sr", "2c", 0.25, 0.25, 0.3236], ["Ti", "2a", 0.75, 0.25, 0], ["Rh", "2c", 0.25, 0.25, 0.8482]], "relaxed_in": "r²SCAN", "starting_structure": "a calculated one from the Alexandria database"}, "values": {"filled_shells": {"Ti 3d": {"electrons_per_atom": 2.8, "centre_eV": -2.24, "lower_mark_eV": -3.7, "upper_mark_eV": -0.2}, "Rh 4d": {"electrons_per_atom": 8.5, "centre_eV": -3.06, "lower_mark_eV": -3.7, "upper_mark_eV": -2.2}}, "states_at_the_fermi_level_per_eV_per_atom": 0.99, "mean_states_per_eV_per_atom_in_ranges_from_the_fermi_level": {"−1.5 to 0 eV": 0.62, "−0.3 to 0 eV": 0.8, "0 to 0.3 eV": 1.01, "0 to 1.5 eV": 1.37}, "shares_at_the_fermi_level_percent": {"Ti 3d": 54, "Sr 4d": 21, "Rh 4d": 9, "the rest": 16}, "states_at_the_fermi_level_per_eV_per_atom_of_its_element": {"Sr 4d": 0.63, "Ti 3d": 1.59, "Rh 4d": 0.26}}, "ground_state": {"method": "r²SCAN", "program": "our DFT code", "energy_above_hull_meV_per_atom": 88, "magnetic_order": "none"}, "notes_on_the_results": {"notes": ["Within 1.5 eV of the Fermi level the density of states, per eV and atom and averaged over about 0.1 eV, is highest (2.44) at +1.30 eV. Within 1.5 eV of the Fermi level it is lowest (0.35) at the lower end of that range."]}, "run_times": {"this_property": ["Our DFT code, r²SCAN single point with density of states, 2 runs (6 atoms, 256 k-points, 2,048-point k-mesh for the density of states): 35 to 44 s each on 4 vCPUs (AMD EPYC).", "Of these, the runs added for the analysis of the shells (methods run: r²SCAN) used 2.3 vCPU-minutes.", "Of these, the runs added for the analysis of the Fermi level (methods run: r²SCAN) used 2.9 vCPU-minutes.", "A calculation may also rest on runs that weren't added for it."]}}